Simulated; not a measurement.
{"formula": "Y3InO6", "space_group": "R-3", "property": "point defect", "of": {"defect": "Mg on In's site", "site": ["In", "3a", 0, 0, 0]}, "method": {"name": "HSE06 supercell at one k-point, with the atoms held where r²SCAN left them after a search in PBEsol, and corrected for its size", "program": "VASP 6.6.1, with our DFT code for the band gap and the permittivities, and pydefect 0.10.1 for the correction", "known_error": "Only two deep acceptors' levels were checked, which were 0.06 and 0.13 eV deeper than measured; it binds localised holes less deeply than our study in r²SCAN, by up to 2 eV in the widest gaps."}, "notes": ["This Mg has no valence electron left to give once the defect's charge is −1, so at +1 the further holes are on the host's atoms. Only the nearest neighbours are listed, so longer bonds may be left out.", "The remaining notes are on the crystal's structure and ground state.", "The gap in r²SCAN is typically 20 to 30% too narrow, by our tests."], "caution": "Some of these results are doubtful; see the notes after them.", "structure": {"cell": {"a": 9.52, "c": 11.063}, "sites": [["Y", "18f", 0.0407, 0.2665, 0.2065], ["In", "3a", 0, 0, 0], ["In", "3b", 0, 0, 0.5], ["O", "18f", 0.0267, 0.2136, 0.4028], ["O", "18f", 0.028, 0.1872, 0.8752]], "relaxed_in": "r²SCAN", "starting_structure": "a calculated one from the Alexandria database"}, "values": {"host_band_gap_eV": 5.2, "stable_charges": [1, -1], "transition_levels": [{"charges": "+1/-1", "above_valence_band_eV": 0.75, "below_conduction_band_eV": 4.45}]}, "ground_state": {"method": "r²SCAN", "program": "our DFT code", "energy_above_hull_meV_per_atom": 9, "magnetic_order": "none"}, "notes_on_the_results": {"notes": ["Charges from +3 to −1 were calculated, in a supercell of 60 atoms whose images lie 9.5 Å apart. There, at one mean-value k-point, away from Γ, VASP relaxed 15 defect structures with PBEsol, and then, with r²SCAN, the best at each charge that the defect held. A relaxation stops, often at its first step in the second functional, once it is predicted to gain under 4 meV more in the first or 8 meV in the second, and that gain is counted. One that runs out of steps may have up to 50 meV left. The size correction (after Kumagai and Oba) uses a static permittivity of 10.5 to 12.1 by axis. Of two sites it is on the one that is lowest at a charge of −1, by 0.31 eV in PBEsol. Its other charges were started only there, and on another site its levels may differ.", "VASP then ran HSE06 on three of the defect's structures and on the perfect cell, with the atoms held. Those are the states that were stable in r²SCAN or might become so, and the hybrid hasn't tested any other charge. The valence-band top is the perfect cell's highest level, moved by r²SCAN's step from its k-point to the true top, and the gap of 5.2 eV is HSE06's by our DFT code.", "As the Fermi level rises through the gap, the defect's charge goes from +1 to −1. (+1/−1) lies 0.75 eV above the valence-band top and 4.45 eV below the conduction-band bottom. It takes more than one electron at once (negative U), and there the charge 0 lies 0.11 eV higher.", "Counting from the valence-band top, the study from r²SCAN's energies, in the same gap, has (+1/0) unsettled at 0.16 eV; (0/−1) at 1.07 eV. That study's energy at a charge of 0 isn't plain r²SCAN's, whose self-interaction tends to spread a carrier. The trapped hole's energy is taken from its orbital, as calculated in the same structure without that carrier.", "At a charge of −1, it has 6 O at 2.11 Å, where In had 6 O at 2.16 Å. At a charge of +1, it has 6 O at 1.97 to 2.17 Å, where In had 6 O at 2.16 Å, and 2 O atoms have moved 0.6 to 0.8 Å off their sites, and two O have formed a bond of 1.53 Å.", "With self-interaction taken out, the study in r²SCAN traps a hole 1.07 eV from the valence-band top, at a charge of 0. Methods can differ by half an eV or more on such a carrier, even on one structure.", "HSE06 often makes so wide a gap too narrow, by a few tenths of an eV or, in the widest, by over 2 eV, so levels may lie further from one edge or both than is given, and one just inside the true gap may be missed.", "The remaining notes are on the crystal's structure and ground state.", "Learned potentials relaxed some other structures of this formula and put them higher, and DFT didn't calculate them, so one may still be lower."]}, "run_times": {"this_property": ["Our DFT code, r²SCAN single point (20 atoms, 32 k-points): 5 s on 4 vCPUs (AMD EPYC 9R45).", "Our DFT code, HSE06 single point with band energies (20 atoms, 3×3×3 k-mesh, bands at 2 k-points): 82 s on 16 vCPUs (AMD EPYC).", "Our DFT code, r²SCAN single point with band energies (20 atoms, 81 k-points, bands at 4 k-points): 15 s on 4 vCPUs (Intel Xeon Platinum 8259CL).", "Our DFT code, r²SCAN DFPT Γ-point phonons, permittivity and Born charges with their ground state (20 atoms, 32 k-points, further k-points of its own for the field's response): 24 s on 16 vCPUs (AMD EPYC).", "pydefect, finite-size charge corrections, 20 runs: 2 to 3 s each on 4 vCPUs (AMD EPYC), summing to 43 s.", "Its runs, timed or not, include those on the perfect crystal, and the semilocal search for the defect's structures."]}}